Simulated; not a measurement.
{"formula": "Ba13Sr3", "space_group": "Amm2", "property": "Bader charges", "method": {"name": "r²SCAN, with Bader's analysis of the density", "program": "our DFT code", "known_error": "In our tests on over 100 crystals, our DFT code's and VASP's mean charges of an element differed by 0.01 e in the median, and by about 0.3 e at most, in perchlorates, where our DFT code's match a calculation with all the electrons."}, "notes": ["Sites are numbered by element in the order of the structure's list, and are given only where an element's atoms differ by 0.05 e or more.", "A Bader charge is not an oxidation state: in a salt it's usually smaller, and in an alloy it also counts how the atoms share the space.", "Our own script averages the atoms' charges, and gives any maximum of the density on a bond between two like atoms of a non-metal or metalloid to those atoms."], "caution": "Some of these results are doubtful; see the notes after them.", "structure": {"cell": {"a": 9.107, "b": 14.488, "c": 15.772}, "sites": [["Ba", "2a", 0, 0, 0.0002], ["Ba", "2a", 0, 0, 0.4917], ["Ba", "2b", 0.5, 0, 0.0001], ["Ba", "4c", 0.2511, 0, 0.7431], ["Ba", "4d", 0, 0.2473, 0.1645], ["Ba", "4e", 0.5, 0.2493, 0.1622], ["Ba", "8f", 0.2516, 0.2505, 0.4123], ["Sr", "2b", 0.5, 0, 0.4913], ["Sr", "4c", 0.2522, 0, 0.249]], "relaxed_in": "r²SCAN", "starting_structure": "a calculated one from the Alexandria database"}, "values": {"mean_charges_e": null}, "ground_state": {"method": "r²SCAN", "program": "our DFT code", "energy_above_hull_meV_per_atom": 0, "magnetic_order": "ferromagnetic", "kind_of_order_is_decided_in_this_method": false}, "notes_on_the_results": {"notes": ["A run for this analysis departs from the ground state's: a moment differs by 0.85 μB. So one of the two isn't converged, or they are in different states. For that reason its figures, which follow, don't count as the crystal's values.", "Bader charges, in e, as each element's mean: Ba +0.17 and Sr −0.47.", "The density has maxima away from the nuclei, whose 0.85 electrons per formula unit belong to no atom.", "Where an element's atoms differ, their charges by site are: Ba1 +0.15, Ba2 +0.31, Ba3 +0.17, Ba4 +0.25, Ba5 +0.10, Ba6 +0.14, Ba7 +0.16, Sr1 −0.42 and Sr2 −0.49.", "The atoms' regions have mean volumes, in Å³, of: Ba 61.4 and Sr 73.6.", "The remaining notes are on the crystal's structure and ground state.", "The magnetic order is undecided, since no order with opposed spins was tried. DFT often gives a metal weak moments that the real one lacks, so this one's may not be real."]}, "run_times": {"this_property": ["Our DFT code, r²SCAN single point with Bader charges (16 atoms, 96 k-points, spin-polarised): 17 min on 16 vCPUs (AMD EPYC)."]}}